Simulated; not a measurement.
{"material": "amorphous Mg₀.₈Ba₀.₂O₁ on monolayer WS₂", "family": "amorphous insulators on monolayer channels", "design": {"channel": "WS2", "host": "Mg", "guest": "Ba", "share": 0.2, "nitrogen": 0}, "what": "one periodic stack of amorphous Mg₀.₈Ba₀.₂O₁ and monolayer WS₂, with two interfaces", "formula": "Ba13Mg52W12H8O69S24", "method": "A stack is periodic, with one perfect trigonal prismatic sheet of 12 formula units between the two faces of a film of the insulator. The film was melted and quenched alone by the learned potential PET-MAD, with every mass set to 25 u, and four hydrogens on each face, which extra anions balance (two H₂O in an oxide). Restraints kept it within 21 Å, the anions apart, and each hydrogen on an anion near its face. That potential, with D3's dispersion, laid the sheet on the film and set the stack's height. Then r²SCAN+rVV10 relaxed its atoms for up to about eight steps at Γ, and r²SCAN at one other k-point lined up the sheet and the film's middle by the potentials at their atoms. The insulator's edges are medians over 6 cells of the glass alone, which PET-MAD quenched and r²SCAN relaxed. They are from PBE0 with 1/ε∞ of exact exchange, in one snapshot of PET-MAD's zero-point and 300 K vibrations. The sheet is cut from the 2H crystal, as r²SCAN+rVV10 relaxes that. Its edges are the free sheet's in HSE06, each moved as spin–orbit coupling moves r²SCAN's. The code is our DFT code, but for the crystal, the spin–orbit shifts and the glass's ε∞, which are VASP's.", "check_against_measurements": {"summary": "This method failed its check, against 20 barriers for holes by photoemission on MoS₂ and WS₂ of one or more layers. A change of insulator was 1.31 eV off (root mean square), where 0.5 was allowed and predicting no change gives 1.28. The values were 1.0 eV off, and the worst, one each of TiO₂ and ZnO, 2.5 eV. Three changes of channel on silica were 0.95 eV off, against 0.57. Six conduction edges by internal photoemission were from 0.4 eV too low to 1.4 eV too high. These figures are from before hydrogen was tethered to the anions in the melt. The channel's gap, which the barrier for electrons subtracts, is unchecked, as are the density, the permittivity and the bonds.", "properties": {}}, "caveats": ["The barriers rest on the dipoles of the film's faces, which the potential and the assumed amount of hydrogen set, and the standard errors leave that out. The potential feels no long-range field, and nothing keeps a film unpolarised. So a stack's barriers are for the film's middle, between faces whose own can differ by 2 eV. An insulator that is grown on a sheet may meet it quite differently, and its screening of the sheet's gap isn't included.", "A stack has a gap if r²SCAN gives it over 0.3 eV at its one k-point. The others are averaged in, and the mean is unsound if they are the majority.", "By our own rule, a cell is partly crystallised if its cations' strongest Bragg peak is over half a perfect crystal's. Glassy ones have 0.15 to 0.4 of it, and some lie between.", "The hybrid's gaps of these glasses can miss those of real films by about 2 eV either way. Silica's is 9.9 eV against a measured 8.9 (Afanas'ev and Stesmans, 2000).", "The quick quench leaves defects in some films, such as molecules of water, or silicon with under four anions."], "this_stack": {"electron_barrier_ev": 3.188, "hole_barrier_ev": 0.113, "r2scan_gap_at_one_k_point_ev": 0.948}, "mean_of_all_stacks": {"electron_barrier_ev": 3.209, "hole_barrier_ev": 0.093, "percent_with_a_gap": 75.0}, "partly_crystallised": false, "strongest_bragg_peak_of_the_cations": 0.161, "closest_pair_across_without_hydrogen": {"atoms": "S–Mg", "angstrom": 3.02}, "hydrogens_on_no_anion": 0, "oxygens_with_two_or_more_hydrogens": 0, "quench_ps": 15.0, "structure_from_learned_potential": {"lattice_angstrom": [[10.97, 0.0, 0.0], [-5.485, 9.5, 0.0], [0.0, 0.0, 26.998]], "sites_fractional": [["W", 0.1585, 0.6788, 0.0583], ["S", 0.825, 0.3452, 0.0009], ["S", 0.826, 0.3455, 0.1165], ["W", 0.3256, 0.0126, 0.0583], ["S", 0.9923, 0.6791, 0.0006], ["S", 0.9927, 0.6791, 0.1163], ["W", 0.1587, 0.1784, 0.0582], ["S", 0.8245, 0.8445, 0.0011], ["S", 0.8265, 0.8463, 0.1171], ["W", 0.3253, 0.5122, 0.0587], ["S", 0.9915, 0.1779, 0.0006], ["S", 0.9927, 0.1791, 0.1162], ["W", 0.4919, 0.8467, 0.0593], ["S", 0.159, 0.512, 0.0005], ["S", 0.1578, 0.5113, 0.1156], ["W", 0.4927, 0.345, 0.0587], ["S", 0.1583, 0.0115, 0.0007], ["S", 0.1585, 0.0122, 0.116], ["W", 0.6594, 0.6801, 0.0597], ["S", 0.3264, 0.346, 0.0007], ["S", 0.3257, 0.3454, 0.1158], ["W", 0.825, 0.0115, 0.0588], ["S", 0.4922, 0.6808, 0.0026], ["S", 0.491, 0.6789, 0.1172], ["W", 0.6584, 0.1782, 0.0588], ["S", 0.3259, 0.8455, 0.0006], ["S", 0.3236, 0.8461, 0.1162], ["W", 0.8262, 0.5123, 0.0587], ["S", 0.4927, 0.179, 0.0007], ["S", 0.4917, 0.1788, 0.1163], ["W", 0.9916, 0.8452, 0.0587], ["S", 0.6596, 0.5139, 0.0017], ["S", 0.659, 0.512, 0.1166], ["W", 0.9917, 0.3447, 0.0583], ["S", 0.6584, 0.0118, 0.0009], ["S", 0.659, 0.0124, 0.1165], ["O", 0.5301, 0.5994, 0.8996], ["O", 0.9224, 0.9505, 0.3908], ["O", 0.874, 0.6098, 0.8471], ["Mg", 0.771, 0.5768, 0.5053], ["Mg", 0.6811, 0.5794, 0.8591], ["Mg", 0.8724, 0.0801, 0.6331], ["O", 0.9844, 0.011, 0.5431], ["O", 0.021, 0.9226, 0.7846], ["O", 0.4687, 0.1065, 0.3183], ["O", 0.187, 0.8711, 0.3984], ["O", 0.6239, 0.6859, 0.341], ["O", 0.429, 0.7331, 0.6149], ["Ba", 0.0998, 0.3761, 0.2369], ["Mg", 0.268, 0.9631, 0.3373], ["Mg", 0.0361, 0.6276, 0.3305], ["O", 0.3023, 0.4849, 0.6802], ["O", 0.8307, 0.4529, 0.6776], ["Mg", 0.9317, 0.8467, 0.5866], ["Mg", 0.8956, 0.4477, 0.8397], ["Mg", 0.5006, 0.5557, 0.2907], ["Mg", 0.9845, 0.7461, 0.4061], ["Mg", 0.8871, 0.3467, 0.6349], ["Mg", 0.5155, 0.0222, 0.265], ["O", 0.0188, 0.8027, 0.2244], ["O", 0.8669, 0.1139, 0.7837], ["Mg", 0.065, 0.9863, 0.2506], ["Mg", 0.7716, 0.1567, 0.8366], ["Ba", 0.4513, 0.9841, 0.592], ["Mg", 0.1962, 0.8141, 0.2316], ["Mg", 0.7613, 0.7691, 0.6674], ["O", 0.5635, 0.4095, 0.4811], ["O", 0.0432, 0.1294, 0.6744], ["Mg", 0.375, 0.2022, 0.276], ["Mg", 0.4548, 0.5663, 0.6312], ["Ba", 0.3037, 0.2406, 0.6678], ["Ba", 0.5129, 0.6279, 0.75], ["O", 0.6296, 0.3262, 0.5948], ["O", 0.7641, 0.1081, 0.3383], ["O", 0.6346, 0.8727, 0.5138], ["O", 0.2027, 0.1856, 0.2242], ["Mg", 0.1049, 0.2816, 0.4349], ["O", 0.9002, 0.9695, 0.2857], ["Mg", 0.5028, 0.376, 0.5541], ["Mg", 0.5648, 0.3056, 0.822], ["O", 0.2076, 0.0888, 0.4734], ["Mg", 0.2165, 0.9945, 0.8118], ["O", 0.1262, 0.9528, 0.8786], ["Mg", 0.3033, 0.9873, 0.4505], ["Ba", 0.6487, 0.4529, 0.3677], ["O", 0.3417, 0.6613, 0.3759], ["Mg", 0.0406, 0.0957, 0.3409], ["Mg", 0.9844, 0.9648, 0.4658], ["O", 0.9509, 0.4523, 0.2916], ["O", 0.6235, 0.9777, 0.8579], ["O", 0.6186, 0.5738, 0.665], ["Mg", 0.1539, 0.8644, 0.6511], ["O", 0.762, 0.792, 0.8479], ["Mg", 0.33, 0.6988, 0.2917], ["O", 0.3359, 0.0274, 0.6764], ["Ba", 0.0354, 0.3315, 0.7341], ["O", 0.1925, 0.7328, 0.6876], ["Mg", 0.9431, 0.4252, 0.4449], ["Ba", 0.1234, 0.327, 0.5555], ["Mg", 0.478, 0.915, 0.8097], ["O", 0.1257, 0.4468, 0.4729], ["Mg", 0.73, 0.0239, 0.7288], ["O", 0.5962, 0.9479, 0.4091], ["O", 0.2113, 0.782, 0.3019], ["O", 0.3117, 0.3738, 0.4154], ["O", 0.0601, 0.2843, 0.362], ["O", 0.8267, 0.4255, 0.4996], ["O", 0.5281, 0.8569, 0.289], ["Ba", 0.4295, 0.6013, 0.471], ["O", 0.8512, 0.1953, 0.5783], ["Mg", 0.5377, 0.948, 0.4764], ["Ba", 0.8244, 0.5589, 0.2385], ["Mg", 0.2302, 0.6737, 0.814], ["Mg", 0.8443, 0.933, 0.7979], ["O", 0.885, 0.6731, 0.3392], ["O", 0.4701, 0.1568, 0.4222], ["Mg", 0.3771, 0.2603, 0.4466], ["Ba", 0.9518, 0.642, 0.7418], ["Mg", 0.5371, 0.8011, 0.3594], ["O", 0.9634, 0.8234, 0.6666], ["O", 0.7685, 0.3038, 0.4018], ["Mg", 0.2323, 0.7214, 0.4151], ["O", 0.5018, 0.5574, 0.5614], ["O", 0.0744, 0.4842, 0.6096], ["Mg", 0.9861, 0.9655, 0.7159], ["Ba", 0.0801, 0.657, 0.5357], ["Mg", 0.2406, 0.6135, 0.6493], ["O", 0.7673, 0.8823, 0.6122], ["Mg", 0.6409, 0.2751, 0.4626], ["O", 0.9262, 0.1284, 0.4635], ["Mg", 0.8053, 0.0452, 0.4042], ["O", 0.7283, 0.2945, 0.8023], ["O", 0.9071, 0.7484, 0.4693], ["O", 0.7043, 0.1105, 0.2322], ["O", 0.1623, 0.898, 0.5804], ["Mg", 0.7393, 0.5131, 0.6274], ["Ba", 0.6154, 0.2388, 0.7132], ["O", 0.4166, 0.7092, 0.8235], ["O", 0.5942, 0.1229, 0.5118], ["O", 0.2779, 0.8612, 0.7937], ["O", 0.3288, 0.8293, 0.4779], ["O", 0.1912, 0.0755, 0.3106], ["O", 0.3593, 0.0174, 0.2249], ["Mg", 0.585, 0.7868, 0.8692], ["Mg", 0.8218, 0.0407, 0.5271], ["O", 0.3088, 0.5073, 0.2911], ["O", 0.8372, 0.6448, 0.5729], ["Mg", 0.5951, 0.1141, 0.3737], ["O", 0.3676, 0.1818, 0.8084], ["Mg", 0.2551, 0.4563, 0.3609], ["Mg", 0.9491, 0.807, 0.8515], ["O", 0.7714, 0.868, 0.7284], ["Mg", 0.3422, 0.893, 0.7226], ["O", 0.5376, 0.406, 0.2795], ["Ba", 0.3326, 0.3454, 0.8644], ["O", 0.5826, 0.3728, 0.8909], ["O", 0.9101, 0.307, 0.8808], ["O", 0.311, 0.2443, 0.575], ["O", 0.5377, 0.9673, 0.7408], ["O", 0.2515, 0.6694, 0.2189], ["Mg", 0.8283, 0.8132, 0.336], ["Mg", 0.7401, 0.9965, 0.2807], ["O", 0.0321, 0.588, 0.4021], ["O", 0.5519, 0.474, 0.8043], ["Mg", 0.1839, 0.0651, 0.5454], ["Mg", 0.7385, 0.2747, 0.5494], ["O", 0.8009, 0.173, 0.679], ["Mg", 0.8925, 0.3072, 0.344], ["Mg", 0.596, 0.7683, 0.573], ["O", 0.0609, 0.5167, 0.7962], ["H", 0.3143, 0.6827, 0.1921], ["H", 0.3763, 0.0497, 0.1912], ["H", 0.2256, 0.1985, 0.1895], ["H", 0.703, 0.0966, 0.197], ["H", 0.5459, 0.5909, 0.934], ["H", 0.6077, 0.3373, 0.9191], ["H", 0.9055, 0.2978, 0.916], ["H", 0.1641, 0.9524, 0.9105]]}, "structure_after_r2scan": {"lattice_angstrom": [[10.97, 0.0, 0.0], [-5.485, 9.5, 0.0], [0.0, 0.0, 26.998]], "sites_fractional": [["W", 0.0795, 0.6624, 0.0578], ["S", 0.7468, 0.3298, 0.9997], ["S", 0.7481, 0.3293, 0.1161], ["W", 0.2461, 0.9959, 0.0581], ["S", 0.9134, 0.6634, 0.9996], ["S", 0.9146, 0.6632, 0.1166], ["W", 0.0808, 0.1623, 0.0577], ["S", 0.7476, 0.8296, 1.0], ["S", 0.7476, 0.8302, 0.1167], ["W", 0.2471, 0.497, 0.0576], ["S", 0.9137, 0.1617, 0.9996], ["S", 0.9148, 0.1634, 0.1159], ["W", 0.4137, 0.8303, 0.0579], ["S", 0.0806, 0.4966, 0.9992], ["S", 0.0795, 0.4952, 0.1158], ["W", 0.4139, 0.3298, 0.0582], ["S", 0.0797, 0.9953, 0.9998], ["S", 0.0802, 0.996, 0.1167], ["W", 0.5815, 0.6634, 0.0583], ["S", 0.2479, 0.33, 0.9995], ["S", 0.2467, 0.3306, 0.1158], ["W", 0.747, 0.9961, 0.058], ["S", 0.4145, 0.6642, 0.9999], ["S", 0.4145, 0.6634, 0.1156], ["W", 0.5808, 0.1625, 0.0578], ["S", 0.2466, 0.8296, 0.9996], ["S", 0.2453, 0.8283, 0.1157], ["W", 0.7485, 0.4967, 0.0582], ["S", 0.4135, 0.1628, 0.9998], ["S", 0.4145, 0.1633, 0.1155], ["W", 0.9141, 0.8297, 0.0585], ["S", 0.5816, 0.4955, 0.0012], ["S", 0.5813, 0.4964, 0.1166], ["W", 0.914, 0.3294, 0.0574], ["S", 0.5808, 0.9962, 0.9994], ["S", 0.58, 0.9961, 0.116], ["O", 0.5506, 0.621, 0.9025], ["O", 0.9437, 0.9532, 0.3907], ["O", 0.8955, 0.6255, 0.8485], ["Mg", 0.7897, 0.5772, 0.506], ["Mg", 0.7051, 0.6006, 0.8593], ["Mg", 0.8887, 0.0848, 0.6343], ["O", 0.0041, 0.0115, 0.5423], ["O", 0.0425, 0.937, 0.7856], ["O", 0.4877, 0.1037, 0.3135], ["O", 0.2114, 0.8695, 0.3964], ["O", 0.649, 0.6937, 0.3437], ["O", 0.4477, 0.7367, 0.6156], ["Ba", 0.1171, 0.3599, 0.2433], ["Mg", 0.2892, 0.9602, 0.3348], ["Mg", 0.0626, 0.6286, 0.3315], ["O", 0.3213, 0.4904, 0.6818], ["O", 0.8501, 0.4598, 0.6778], ["Mg", 0.9508, 0.8495, 0.5872], ["Mg", 0.9079, 0.4585, 0.8405], ["Mg", 0.5282, 0.5654, 0.2928], ["Mg", 0.0087, 0.7498, 0.4059], ["Mg", 0.906, 0.3535, 0.6351], ["Mg", 0.5356, 0.0148, 0.2617], ["O", 0.044, 0.8067, 0.2183], ["O", 0.8791, 0.125, 0.7872], ["Mg", 0.0937, 0.9866, 0.2506], ["Mg", 0.7756, 0.1669, 0.8375], ["Ba", 0.4666, 0.9857, 0.5918], ["Mg", 0.2128, 0.7991, 0.2269], ["Mg", 0.7816, 0.776, 0.6687], ["O", 0.5823, 0.411, 0.481], ["O", 0.0605, 0.1371, 0.6757], ["Mg", 0.4041, 0.2193, 0.2836], ["Mg", 0.472, 0.5682, 0.6314], ["Ba", 0.3201, 0.2446, 0.669], ["Ba", 0.5287, 0.6515, 0.7469], ["O", 0.6488, 0.3296, 0.5957], ["O", 0.7842, 0.1074, 0.3369], ["O", 0.6557, 0.8751, 0.5141], ["O", 0.2506, 0.18, 0.2244], ["Mg", 0.1253, 0.2844, 0.4351], ["O", 0.9273, 0.9726, 0.2844], ["Mg", 0.5207, 0.377, 0.5547], ["Mg", 0.58, 0.328, 0.8194], ["O", 0.2276, 0.0866, 0.4729], ["Mg", 0.2403, 0.0146, 0.811], ["O", 0.1562, 0.9657, 0.8797], ["Mg", 0.3256, 0.988, 0.4488], ["Ba", 0.6767, 0.4694, 0.3749], ["O", 0.3579, 0.6632, 0.3731], ["Mg", 0.0632, 0.0976, 0.3418], ["Mg", 0.0021, 0.965, 0.4659], ["O", 0.9765, 0.4531, 0.2923], ["O", 0.6308, 0.9888, 0.8621], ["O", 0.6378, 0.5809, 0.6655], ["Mg", 0.1729, 0.867, 0.6517], ["O", 0.7888, 0.8138, 0.8518], ["Mg", 0.3465, 0.6934, 0.2913], ["O", 0.3545, 0.0313, 0.6767], ["Ba", 0.0531, 0.338, 0.7344], ["O", 0.21, 0.7349, 0.69], ["Mg", 0.9624, 0.426, 0.446], ["Ba", 0.1424, 0.3297, 0.5563], ["Mg", 0.4912, 0.9216, 0.8118], ["O", 0.1474, 0.4501, 0.4729], ["Mg", 0.7483, 0.0329, 0.7305], ["O", 0.6138, 0.9515, 0.4087], ["O", 0.2294, 0.7804, 0.298], ["O", 0.3339, 0.3765, 0.4155], ["O", 0.0826, 0.2869, 0.3609], ["O", 0.8437, 0.4249, 0.4998], ["O", 0.5475, 0.8496, 0.287], ["Ba", 0.4539, 0.6032, 0.4734], ["O", 0.8697, 0.1985, 0.5785], ["Mg", 0.5572, 0.9482, 0.4768], ["Ba", 0.8449, 0.559, 0.2453], ["Mg", 0.2436, 0.683, 0.8155], ["Mg", 0.8676, 0.9475, 0.799], ["O", 0.9116, 0.6783, 0.3369], ["O", 0.49, 0.1612, 0.4193], ["Mg", 0.3958, 0.2603, 0.447], ["Ba", 0.9681, 0.6468, 0.7418], ["Mg", 0.5552, 0.8041, 0.3594], ["O", 0.9835, 0.8287, 0.6677], ["O", 0.7884, 0.3049, 0.4014], ["Mg", 0.2517, 0.7176, 0.417], ["O", 0.5216, 0.5598, 0.5619], ["O", 0.0944, 0.4884, 0.6103], ["Mg", 0.007, 0.9727, 0.716], ["Ba", 0.0994, 0.6581, 0.5373], ["Mg", 0.2587, 0.6176, 0.6504], ["O", 0.7888, 0.8874, 0.6128], ["Mg", 0.6588, 0.2731, 0.4622], ["O", 0.9449, 0.1312, 0.463], ["Mg", 0.8231, 0.0452, 0.4043], ["O", 0.7401, 0.309, 0.8013], ["O", 0.9195, 0.746, 0.4672], ["O", 0.7293, 0.1053, 0.2299], ["O", 0.1825, 0.8992, 0.5808], ["Mg", 0.7576, 0.5188, 0.6275], ["Ba", 0.6314, 0.2427, 0.7109], ["O", 0.4301, 0.7146, 0.826], ["O", 0.6086, 0.1233, 0.5117], ["O", 0.2943, 0.8726, 0.7951], ["O", 0.3485, 0.8292, 0.4785], ["O", 0.2147, 0.0795, 0.3117], ["O", 0.3904, 0.9743, 0.2118], ["Mg", 0.6062, 0.8024, 0.8702], ["Mg", 0.8425, 0.0434, 0.5274], ["O", 0.3331, 0.5033, 0.2914], ["O", 0.8593, 0.6477, 0.573], ["Mg", 0.6144, 0.1178, 0.3716], ["O", 0.3829, 0.2067, 0.8034], ["Mg", 0.2777, 0.4589, 0.3616], ["Mg", 0.9764, 0.8239, 0.8521], ["O", 0.7933, 0.879, 0.7294], ["Mg", 0.3592, 0.8988, 0.7238], ["O", 0.5702, 0.4176, 0.2841], ["Ba", 0.3558, 0.387, 0.8563], ["O", 0.599, 0.3928, 0.8901], ["O", 0.8895, 0.314, 0.8867], ["O", 0.3284, 0.2459, 0.575], ["O", 0.5538, 0.9664, 0.743], ["O", 0.2509, 0.6403, 0.218], ["Mg", 0.8523, 0.8176, 0.3363], ["Mg", 0.7619, 0.9929, 0.2801], ["O", 0.0505, 0.5882, 0.4028], ["O", 0.5753, 0.5037, 0.8043], ["Mg", 0.2037, 0.0657, 0.5452], ["Mg", 0.7541, 0.275, 0.5497], ["O", 0.8177, 0.1789, 0.6796], ["Mg", 0.9117, 0.3072, 0.3449], ["Mg", 0.6175, 0.7728, 0.5741], ["O", 0.0774, 0.5184, 0.8], ["H", 0.3212, 0.6576, 0.1934], ["H", 0.3808, 0.0436, 0.193], ["H", 0.2811, 0.1968, 0.1904], ["H", 0.7178, 0.083, 0.1952], ["H", 0.571, 0.6016, 0.9351], ["H", 0.641, 0.3549, 0.912], ["H", 0.9089, 0.3008, 0.92], ["H", 0.207, 0.9576, 0.9071]]}, "definitions": "The barrier for holes is the channel's valence edge less the insulator's, and that for electrons is the insulator's conduction edge less the channel's. By our own rule, the glass's valence edge passes over one filled level for every 20 anions, which in oxides usually puts it 0.2 to 0.7 eV under the highest, and with nitrogen can put it further. Its conduction edge passes over up to as many empty levels that are spread over fewer than ten atoms.", "run_times": ["r²SCAN and HSE06 on the channel in our DFT code, 2 runs (3 to 12 atoms): 22 to 28 s each on 16 vCPUs (AMD EPYC, Intel Xeon).", "melt, quench and vibrations of the glass with PET-MAD, 6 runs (120 atoms): 1,067 to 2,972 s each on 4 vCPUs (AMD EPYC, Intel Xeon).", "r²SCAN relaxation of the glass in our DFT code, 6 runs (120 atoms): 136 to 436 s each on 16 vCPUs (AMD EPYC, Intel Xeon).", "levels of the glass in our DFT code, once with HSE06 and twice with dielectric-dependent PBE0, 6 runs (120 atoms): 425 to 1,077 s each on 16 vCPUs (AMD EPYC, Intel Xeon).", "melt and quench of the film with PET-MAD, 16 runs (142 atoms): 2,231 to 6,253 s each on 4 vCPUs (AMD EPYC).", "relaxation of the sheet on the film with PET-MAD and D3, 16 runs (178 atoms): 315 to 728 s each on 4 vCPUs (AMD EPYC).", "r²SCAN+rVV10 relaxation of the stack in our DFT code, 16 runs (178 atoms): 97 to 326 s each on 16 vCPUs (AMD EPYC, Intel Xeon)."]}